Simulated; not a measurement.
{"series": "recombinative desorption, as the reaction changes (crystal: Si; face: (001)-2×1; cover of the other sites: H; site: two neighbouring top atoms that aren't dimerised; strain: strained by −3.0% in its plane)", "what_changes": "the reaction", "about": "These values are gathered from the members' own records, and the series may have further members that aren't given here. A pair of members is compared in the methods that have both. The methods disagree on it if two put it in opposite orders, each by more than any stated margin, and it's otherwise too close to tell if one is within that margin. Signs are counted likewise. A percentage is null where the mean size is within the margin. Agreement between methods doesn't show that they're right.", "quantities": [{"quantity": "the barrier from the lowest earlier minimum on the surface to the saddle, in eV", "methods_and_checks": ["Plane-wave PAW DFT on slabs in the DFT code, with no zero-point terms. A learned potential proposed the structures, r²SCAN+rVV10 converged them, and any other method is a single point on those. This sort of step missed our check against measurements. Against 6 measured barriers to the desorption of H₂ from Si, Ge and diamond, and of HCl and HBr from Ge, with zero-point terms added and the lowest of our mechanisms for each, r²SCAN+rVV10 was off by 0.33 eV on average (15% of their mean size), and too high in 4. On the same structures the error was 0.34 eV (15%) in HSE06-D3(BJ), 0.43 eV (19%) in rev-vdW-DF2, 0.49 eV (21%) in RPBE. Of 8 differences over 0.3 eV between those cases, r²SCAN+rVV10 had the right sign in 8, and was off by 0.63 eV (39%) on average. Most of the references rest on desorption peaks with an assumed prefactor, and are uncertain by about 15%. The largest misses, on diamond, are each for one mechanism. RPBE has no dispersion term, so can put a state that dispersion binds, as it does a large adsorbed molecule, far too high. The methods' agreement is therefore also counted without it. A value “on a cluster” is a hybrid's on the slab, corrected to the named method on a cluster that is cut from it, and so isn't independent of that hybrid's."], "members": [{"member": "Cl* + H* → HCl(g), with one atom from each of two neighbouring top atoms that aren't dimerised (SiH–Cl and SiH–H)", "r²SCAN+rVV10": 2.03, "CCSD(T) on a cluster": 2.28, "HSE06-D3(BJ)": 2.11, "rev-vdW-DF2": 1.89, "RPBE": 1.9, "ωB97M-V": 2.28}, {"member": "H* + H* → H₂(g), with one atom from each of two neighbouring top atoms that aren't dimerised (SiH–H and SiH–H)", "r²SCAN+rVV10": 2.67, "CCSD(T) on a cluster": 2.97, "HSE06-D3(BJ)": 2.61, "rev-vdW-DF2": 2.54, "RPBE": 2.49, "ωB97M-V": 2.93}], "agreement": {"margin": 0.03, "all methods but CCSD(T) on a cluster and RPBE": {"on_each_member's_sign": {"agree": 2, "disagree": 0}, "on_each_pair's_order": {"agree": 1, "disagree": 0}}, "all methods": {"on_each_member's_sign": {"agree": 2, "disagree": 0}, "on_each_pair's_order": {"agree": 1, "disagree": 0}}, "HSE06-D3(BJ) against r²SCAN+rVV10": {"on_each_member's_sign": {"agree": 2, "disagree": 0}, "on_each_pair's_order": {"agree": 1, "disagree": 0}, "mean_difference": 0.01, "mean_absolute_difference_as_percent_of_the_mean_size": 3.0, "mean_absolute_difference_in_changes_between_members_as_percent_of_their_mean_size": 21.9}, "rev-vdW-DF2 against r²SCAN+rVV10": {"on_each_member's_sign": {"agree": 2, "disagree": 0}, "on_each_pair's_order": {"agree": 1, "disagree": 0}, "mean_difference": -0.135, "mean_absolute_difference_as_percent_of_the_mean_size": 5.7, "mean_absolute_difference_in_changes_between_members_as_percent_of_their_mean_size": 1.6}, "ωB97M-V against r²SCAN+rVV10": {"on_each_member's_sign": {"agree": 2, "disagree": 0}, "on_each_pair's_order": {"agree": 1, "disagree": 0}, "mean_difference": 0.255, "mean_absolute_difference_as_percent_of_the_mean_size": 10.9, "mean_absolute_difference_in_changes_between_members_as_percent_of_their_mean_size": 1.6}, "CCSD(T) on a cluster against r²SCAN+rVV10": {"on_each_member's_sign": {"agree": 2, "disagree": 0}, "on_each_pair's_order": {"agree": 1, "disagree": 0}, "mean_difference": 0.275, "mean_absolute_difference_as_percent_of_the_mean_size": 11.7, "mean_absolute_difference_in_changes_between_members_as_percent_of_their_mean_size": 7.8}, "RPBE against r²SCAN+rVV10": {"on_each_member's_sign": {"agree": 2, "disagree": 0}, "on_each_pair's_order": {"agree": 1, "disagree": 0}, "mean_difference": -0.155, "mean_absolute_difference_as_percent_of_the_mean_size": 6.6, "mean_absolute_difference_in_changes_between_members_as_percent_of_their_mean_size": 7.8}}}, {"quantity": "the largest rise on the whole way from the reactants to the products, any desorption included, in eV", "methods_and_checks": ["Plane-wave PAW DFT on slabs in the DFT code, with no zero-point terms. A learned potential proposed the structures, r²SCAN+rVV10 converged them, and any other method is a single point on those. This sort of step missed our check against measurements. Against 6 measured barriers to the desorption of H₂ from Si, Ge and diamond, and of HCl and HBr from Ge, with zero-point terms added and the lowest of our mechanisms for each, r²SCAN+rVV10 was off by 0.33 eV on average (15% of their mean size), and too high in 4. On the same structures the error was 0.34 eV (15%) in HSE06-D3(BJ), 0.43 eV (19%) in rev-vdW-DF2, 0.49 eV (21%) in RPBE. Of 8 differences over 0.3 eV between those cases, r²SCAN+rVV10 had the right sign in 8, and was off by 0.63 eV (39%) on average. Most of the references rest on desorption peaks with an assumed prefactor, and are uncertain by about 15%. The largest misses, on diamond, are each for one mechanism. RPBE has no dispersion term, so can put a state that dispersion binds, as it does a large adsorbed molecule, far too high. The methods' agreement is therefore also counted without it. A value “on a cluster” is a hybrid's on the slab, corrected to the named method on a cluster that is cut from it, and so isn't independent of that hybrid's."], "members": [{"member": "Cl* + H* → HCl(g), with one atom from each of two neighbouring top atoms that aren't dimerised (SiH–Cl and SiH–H)", "r²SCAN+rVV10": 2.03, "CCSD(T) on a cluster": 2.28, "HSE06-D3(BJ)": 2.11, "rev-vdW-DF2": 1.89, "RPBE": 1.9, "ωB97M-V": 2.28}, {"member": "H* + H* → H₂(g), with one atom from each of two neighbouring top atoms that aren't dimerised (SiH–H and SiH–H)", "r²SCAN+rVV10": 2.67, "CCSD(T) on a cluster": 2.97, "HSE06-D3(BJ)": 2.61, "rev-vdW-DF2": 2.54, "RPBE": 2.49, "ωB97M-V": 2.93}], "agreement": {"margin": 0.03, "all methods but CCSD(T) on a cluster and RPBE": {"on_each_member's_sign": {"agree": 2, "disagree": 0}, "on_each_pair's_order": {"agree": 1, "disagree": 0}}, "all methods": {"on_each_member's_sign": {"agree": 2, "disagree": 0}, "on_each_pair's_order": {"agree": 1, "disagree": 0}}, "HSE06-D3(BJ) against r²SCAN+rVV10": {"on_each_member's_sign": {"agree": 2, "disagree": 0}, "on_each_pair's_order": {"agree": 1, "disagree": 0}, "mean_difference": 0.01, "mean_absolute_difference_as_percent_of_the_mean_size": 3.0, "mean_absolute_difference_in_changes_between_members_as_percent_of_their_mean_size": 21.9}, "rev-vdW-DF2 against r²SCAN+rVV10": {"on_each_member's_sign": {"agree": 2, "disagree": 0}, "on_each_pair's_order": {"agree": 1, "disagree": 0}, "mean_difference": -0.135, "mean_absolute_difference_as_percent_of_the_mean_size": 5.7, "mean_absolute_difference_in_changes_between_members_as_percent_of_their_mean_size": 1.6}, "ωB97M-V against r²SCAN+rVV10": {"on_each_member's_sign": {"agree": 2, "disagree": 0}, "on_each_pair's_order": {"agree": 1, "disagree": 0}, "mean_difference": 0.255, "mean_absolute_difference_as_percent_of_the_mean_size": 10.9, "mean_absolute_difference_in_changes_between_members_as_percent_of_their_mean_size": 1.6}, "CCSD(T) on a cluster against r²SCAN+rVV10": {"on_each_member's_sign": {"agree": 2, "disagree": 0}, "on_each_pair's_order": {"agree": 1, "disagree": 0}, "mean_difference": 0.275, "mean_absolute_difference_as_percent_of_the_mean_size": 11.7, "mean_absolute_difference_in_changes_between_members_as_percent_of_their_mean_size": 7.8}, "RPBE against r²SCAN+rVV10": {"on_each_member's_sign": {"agree": 2, "disagree": 0}, "on_each_pair's_order": {"agree": 1, "disagree": 0}, "mean_difference": -0.155, "mean_absolute_difference_as_percent_of_the_mean_size": 6.6, "mean_absolute_difference_in_changes_between_members_as_percent_of_their_mean_size": 7.8}}}, {"quantity": "the reaction energy, in eV", "methods_and_checks": ["Plane-wave PAW DFT on slabs in the DFT code, with no zero-point terms. A learned potential proposed the structures, r²SCAN+rVV10 converged them, and any other method is a single point on those. This sort of step missed our check against measurements. Against 6 measured barriers to the desorption of H₂ from Si, Ge and diamond, and of HCl and HBr from Ge, with zero-point terms added and the lowest of our mechanisms for each, r²SCAN+rVV10 was off by 0.33 eV on average (15% of their mean size), and too high in 4. On the same structures the error was 0.34 eV (15%) in HSE06-D3(BJ), 0.43 eV (19%) in rev-vdW-DF2, 0.49 eV (21%) in RPBE. Of 8 differences over 0.3 eV between those cases, r²SCAN+rVV10 had the right sign in 8, and was off by 0.63 eV (39%) on average. Most of the references rest on desorption peaks with an assumed prefactor, and are uncertain by about 15%. The largest misses, on diamond, are each for one mechanism. RPBE has no dispersion term, so can put a state that dispersion binds, as it does a large adsorbed molecule, far too high. The methods' agreement is therefore also counted without it. A value “on a cluster” is a hybrid's on the slab, corrected to the named method on a cluster that is cut from it, and so isn't independent of that hybrid's."], "members": [{"member": "Cl* + H* → HCl(g), with one atom from each of two neighbouring top atoms that aren't dimerised (SiH–Cl and SiH–H)", "r²SCAN+rVV10": 0.85, "CCSD(T) on a cluster": 0.85, "HSE06-D3(BJ)": 0.86, "rev-vdW-DF2": 0.8, "RPBE": 0.3, "ωB97M-V": 0.93}, {"member": "H* + H* → H₂(g), with one atom from each of two neighbouring top atoms that aren't dimerised (SiH–H and SiH–H)", "r²SCAN+rVV10": 0.13, "CCSD(T) on a cluster": 0.2, "HSE06-D3(BJ)": 0.16, "rev-vdW-DF2": 0.09, "RPBE": -0.18, "ωB97M-V": 0.26}], "agreement": {"margin": 0.03, "all methods but CCSD(T) on a cluster and RPBE": {"on_each_member's_sign": {"agree": 2, "disagree": 0}, "on_each_pair's_order": {"agree": 1, "disagree": 0}}, "all methods": {"on_each_member's_sign": {"agree": 1, "disagree": 1}, "on_each_pair's_order": {"agree": 1, "disagree": 0}}, "HSE06-D3(BJ) against r²SCAN+rVV10": {"on_each_member's_sign": {"agree": 2, "disagree": 0}, "on_each_pair's_order": {"agree": 1, "disagree": 0}, "mean_difference": 0.02, "mean_absolute_difference_as_percent_of_the_mean_size": 4.1, "mean_absolute_difference_in_changes_between_members_as_percent_of_their_mean_size": 2.8}, "rev-vdW-DF2 against r²SCAN+rVV10": {"on_each_member's_sign": {"agree": 2, "disagree": 0}, "on_each_pair's_order": {"agree": 1, "disagree": 0}, "mean_difference": -0.045, "mean_absolute_difference_as_percent_of_the_mean_size": 9.2, "mean_absolute_difference_in_changes_between_members_as_percent_of_their_mean_size": 1.4}, "ωB97M-V against r²SCAN+rVV10": {"on_each_member's_sign": {"agree": 2, "disagree": 0}, "on_each_pair's_order": {"agree": 1, "disagree": 0}, "mean_difference": 0.105, "mean_absolute_difference_as_percent_of_the_mean_size": 21.4, "mean_absolute_difference_in_changes_between_members_as_percent_of_their_mean_size": 6.9}, "CCSD(T) on a cluster against r²SCAN+rVV10": {"on_each_member's_sign": {"agree": 2, "disagree": 0}, "on_each_pair's_order": {"agree": 1, "disagree": 0}, "mean_difference": 0.035, "mean_absolute_difference_as_percent_of_the_mean_size": 7.1, "mean_absolute_difference_in_changes_between_members_as_percent_of_their_mean_size": 9.7}, "RPBE against r²SCAN+rVV10": {"on_each_member's_sign": {"agree": 1, "disagree": 1}, "on_each_pair's_order": {"agree": 1, "disagree": 0}, "mean_difference": -0.43, "mean_absolute_difference_as_percent_of_the_mean_size": 87.8, "mean_absolute_difference_in_changes_between_members_as_percent_of_their_mean_size": 33.3}}}]}